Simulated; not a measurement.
{"formula": "Pd2Pt3Zn4", "space_group": "P-3m1", "property": "Bader charges", "method": {"name": "r²SCAN, with Bader's analysis of the density", "program": "our DFT code", "known_error": "In our tests on over 100 crystals, our DFT code's and VASP's mean charges of an element differed by 0.01 e in the median, and by about 0.3 e at most, in perchlorates, where our DFT code's match a calculation with all the electrons."}, "notes": ["Sites are numbered by element in the order of the structure's list, and are given only where an element's atoms differ by 0.05 e or more.", "A Bader charge is not an oxidation state: in a salt it's usually smaller, and in an alloy it also counts how the atoms share the space.", "Our own script averages the atoms' charges, and gives any maximum of the density on a bond between two like atoms of a non-metal or metalloid to those atoms.", "Electrons between the atoms, as in an electride, count as an atom's unless the density has a maximum there.", "The values leave out spin–orbit coupling."], "structure": {"cell": {"a": 4.283, "c": 8.068}, "sites": [["Pd", "2d", "1/3", "2/3", 0.2133], ["Pt", "1a", 0, 0, 0], ["Pt", "2d", "1/3", "2/3", 0.5784], ["Zn", "2c", 0, 0, 0.3349], ["Zn", "2d", "1/3", "2/3", 0.8923]], "relaxed_in": "r²SCAN", "starting_structure": "a calculated one from the Alexandria database"}, "values": {"mean_charges_e": {"Pd": -0.24, "Pt": -0.65, "Zn": 0.61}, "charges_of_unlike_sites_e": {"Pt1": -0.79, "Pt2": -0.58}, "mean_basin_volumes_Å3": {"Pd": 15.6, "Pt": 18.5, "Zn": 10.4}}, "ground_state": {"method": "r²SCAN", "program": "our DFT code", "energy_above_hull_meV_per_atom": 44, "magnetic_order": "none"}, "run_times": {"this_property": ["Our DFT code, r²SCAN single point with Bader charges (9 atoms, 882 k-points): 29 s on 4 vCPUs (AMD EPYC)."]}}